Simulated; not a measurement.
{"formula": "Sb2S3", "space_group": "Pnma", "property": "surface energy and band edges", "of": {"face": "(1 0 1)", "termination": "S, with S at 1.35 Å beneath it as cut"}, "method": {"name": "r²SCAN+rVV10 on a slab, with HSE06 for the band edges that are marked so", "program": "our DFT code", "known_error": "In our tests on ten faces, ionisation energies were on average 0.4 eV off in HSE06 and 0.8 in r²SCAN, and up to 1.1 and 1.7 too low (MgO), and seven faces' affinities 0.3 and 0.4 eV off on average, and up to 0.9 and 1.2; the surface energy is untested."}, "notes": ["The band edges are the crystal's own, and leave out the face's states in the gap.", "Layers, chains or molecules can stay where the learned potential left them, with forces under the limit, so the outer atoms' moves are unsure.", "The cut isn't flat, but goes round some atoms.", "The cut breaks only long contacts, 6.5 Sb–S (3.16 Å) per nm², for the two new faces together.", "The slab is bare and stoichiometric. A learned potential (PET-OMat) chose its cut and starting positions, from which r²SCAN+rVV10 relaxed it, with its middle held. A reconstruction may have been missed.", "The values leave out spin–orbit coupling.", "The remaining notes are on the crystal's structure and ground state.", "The gap in r²SCAN+rVV10 is typically 20 to 30% too narrow, by our tests."], "caution": "The crystal's structure or ground state is in some doubt; see the notes after the results.", "structure": {"cell": {"a": 11.479, "b": 3.842, "c": 11.214}, "sites": [["Sb", "4c", 0.0289, 0.25, 0.1732], ["Sb", "4c", 0.3526, 0.25, 0.965], ["S", "4c", 0.0496, 0.25, 0.6223], ["S", "4c", 0.2046, 0.25, 0.3091], ["S", "4c", 0.376, 0.25, 0.5608]], "relaxed_in": "r²SCAN+rVV10", "starting_structure": "a calculated one from the Materials Project", "slab": {"atoms": 60, "thickness_A": 24.1, "surface_cell": {"a": 3.84, "b": 16.05, "gamma": 90.0}}}, "values": {"surface_energy_J_per_m2": 0.29, "ionisation_energy_eV": 6.09, "electron_affinity_eV": 4.62, "ionisation_energy_hse06_eV": 6.29, "electron_affinity_hse06_eV": 4.46, "gap_at_face_eV": 1.33, "filled_surface_states_above_valence_top_eV": 0.14, "tensile_surface_stress_averaged_over_directions_N_per_m": 0.2, "outer_atoms_move_out_from_slab_middle_A": {"S": -0.07}}, "ground_state": {"method": "r²SCAN+rVV10", "program": "our DFT code", "energy_above_hull_meV_per_atom": 0, "magnetic_order": "none"}, "notes_on_the_results": {"notes": ["The remaining notes are on the crystal's structure and ground state.", "The crystal's relaxation began in space group Pmn2_1 with 20 atoms in the primitive cell, and ended within 0.03 Å of the higher symmetry of space group Pnma.", "Only estimates put some other structures of this formula higher, so one may still be lower. They rest partly on a stored DFT result in ABINIT's r²SCAN, shifted by a fit to the scale of our DFT code's r²SCAN+rVV10, and partly on a structure that a learned potential relaxed, and DFT didn't."]}, "run_times": {"this_property": ["The learned potential PET-OMat, first guess at the structure, which DFT may not use (20 atoms): 10 s on 4 vCPUs (Intel Xeon).", "The learned potential PET-OMat, screening and relaxations of candidate slabs, 4 runs: from 75 s (at most 128 atoms, 1 face) to 4.5 min (at most 200 atoms, 1 face) on 16 vCPUs, summing to 13 min.", "Our DFT code, r²SCAN+rVV10 relaxation in a fixed cell, 8 runs (cell with vacuum): from 2.9 min (20 atoms, 10 k-points, 5 steps) to 18 min (80 atoms, 5 k-points, 11 steps) on 16 vCPUs, summing to 56 min.", "Our DFT code, r²SCAN+rVV10 single point, 5 runs (20 atoms): from 42 s (30 k-points) to 96 s (12 k-points, cell with vacuum) on 4 vCPUs, summing to 5.2 min.", "Our DFT code, r²SCAN+rVV10 single point, 11 runs (cell with vacuum): from 36 s (40 atoms, 12 k-points) to 4.3 min (60 atoms, 4 k-points) on 16 vCPUs, summing to 19 min.", "Our DFT code, r²SCAN+rVV10 single point with band energies, 4 runs (cell with vacuum): from 2.5 min (60 atoms, 12 k-points, bands at 21 k-points) to 10 min (80 atoms, 6 k-points, bands at 15 k-points) on 16 vCPUs, summing to 21 min.", "Our DFT code, r²SCAN+rVV10 single point with band energies, 2 runs (20 atoms, bands at 1 k-point): 52 s (24 k-points) and 53 s (32 k-points) on 4 vCPUs (AMD EPYC).", "Our DFT code, HSE06 single point with band energies (20 atoms, 32 k-points, bands at 1 k-point): 65 s on 32 vCPUs (AMD EPYC).", "Our DFT code, HSE06 single point, 3 runs (cell with vacuum): from 2.5 min (20 atoms, 8 k-points) to 40 min (60 atoms, 4 k-points) on 16 vCPUs, summing to 63 min.", "Our DFT code, HSE06 single point (60 atoms, 4 k-points, cell with vacuum): 32 min on 32 vCPUs (AMD EPYC).", "Together these used 64 vCPU-hours.", "These runs were for 4 cuts of its faces together."]}}